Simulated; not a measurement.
{"formula": "HfPd6Au2", "space_group": "P4_2/mnm", "property": "optical response and colour of a metal", "method": {"name": "r²SCAN", "program": "dft", "known_error": "In our tests on 21 metals, its reflectance near 633 nm missed the measured one by 4 percentage points in the median, but by 19 to 28 in copper, TiN and AuAl₂, and in an earlier test by 38 in VN."}, "notes": ["The spectrum is that of independent particles, without local fields or spin–orbit coupling. The free electrons' damping isn't calculated, but taken as 0.1 eV. The transitions between bands are smeared by 0.1 eV, and their lifetimes, which would smooth peaks and dips, are left out.", "A reflectance is a flat surface's at normal incidence, and the colour is that of its mirror reflection in daylight. They and ε are means over polarisations. The film is free-standing and has that mean ε, and the sunlight is AM1.5G. The sphere is far smaller than the wavelength, and a value for a range is a mean over photon energy. The dip is the lowest clear local minimum from 390 to 750 nm, and its place is only rough.", "r²SCAN puts the filled d bands of Au too high, so any transitions from them begin too low, in a true metal by some tenths of an eV.", "The lowest plasmon is taken as the first energy at which ε₁ rises through zero with an ε₂ under 2, or under 5 if that zero is sharp."], "values": {"unscreened_plasma_energy_of_free_electrons_eV": 4.72, "least_unscreened_plasma_energy_over_polarisations_eV": 3.87, "polarisation_of_plasmon_and_onset": "across c", "lowest_plasmon_eV": null, "interband_onset_eV": null, "reflectance_percent": {"450 nm": 50, "550 nm": 53, "633 nm": 57, "650 nm": 57}, "permittivity_at_633_nm": {"ε1": -2.5, "ε2": 22}, "dip_in_reflectance": {"wavelength_nm": 440, "reflectance_percent": 50}, "interband_ε2": {"0.5 eV": 51, "0.75 eV": 28, "1 eV": 25, "1.25 eV": 23, "1.5 eV": 24, "2 eV": 21, "3 eV": 17, "5 eV": 5.9}, "plasmonic_quality_−ε1/ε2_at_633_nm": 0.11, "colour_CIELAB": {"L*": 78, "a*": 2, "b*": 3, "C*": 4}, "sunlight_absorbed_by_an_opaque_piece_percent": 40, "daylight_through_a_10_nm_film_percent": 24, "width_of_hyperbolic_range_eV": 0.0, "absorption_of_a_small_sphere_in_water_um2_per_um3": {"400 to 700 nm": 14, "700 to 1350 nm": 5.6}, "mean_interband_ε2_from_800_to_2500_nm": 28}, "structure": {"cell": {"a": 8.366, "c": 4.082}, "sites": [["Hf", "2a", 0, 0, 0], ["Pd", "4f", 0.3401, 0.3401, 0], ["Pd", "8i", 0.0045, 0.3305, 0], ["Au", "4g", 0.3273, 0.6727, 0]], "relaxed_in": "r²SCAN", "starting_structure": "a guess, made by putting other elements into another crystal's structure, and relaxing or resizing it with learned potentials"}, "ground_state": {"method": "r²SCAN", "program": "dft", "energy_above_hull_meV_per_atom": 0, "magnetic_order": "none"}, "notes_on_the_results": {"notes": ["The free electrons' plasma energy is 4.72 eV (5.1 across c and 3.9 along c). The plasmon is given for light polarised across c, where the crystal conducts best. That polarisation's ε₁ first rises through zero at 2.25 eV, but with an ε₂ of 17 that is too damped to count as a plasmon. That polarisation has no plasmon up to 24 eV.", "For light polarised across c, the ε₂ of the transitions between bands is already over 1 at 0.3 eV, the lowest energy that is looked at, so no onset is given.", "At 633 nm, depending on the polarisation, it reflects 56% across c and 60% along c, a contrast of 4 points.", "The absorption of a small sphere of it in water has no strong, clear peak between 0.5 and 5 eV, but rises to 90 μm² per μm³ by 5 eV. The sphere's plasmon needs ε₁ near −3.5 and a small ε₂.", "From 2.26 eV to 3.14 eV, ε₁ is negative for one polarisation and positive for another, and that is the widest of several such stretches. But to count as hyperbolic it has to be larger in size than ε₂ in both, and no such range is 0.05 eV wide. Within that stretch it comes nearest at 2.92 eV, where ε is 2.1 + 17i across c and −2.5 + 16i along c."]}, "run_times": {"this_property": ["r²SCAN single point with independent-particle optics (18 atoms, 216 k-points, 331 bands, k·p interpolation between the k-points): 12 min on 4 vCPUs (Intel Xeon)."]}}